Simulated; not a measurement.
{"formula": "Ba2MgNbO6", "space_group": "Fm-3m", "property": "magnetic ordering temperature, exchange couplings and magnons", "method": {"name": "r²SCAN linear response, with a classical Monte Carlo", "program": "The DFT code and UppASD 6.0.2"}, "notes": ["These values belong to the calculated collinear order, which may well not be the real one, and another order would have others.", "The spins are turned slightly, with all the electrons free to relax, and the energy is mapped on E = −Σ J e·e over pairs of unit vectors, so a positive J favours parallel spins.", "The Curie–Weiss temperature is much rougher than an ordering temperature, and can have the wrong sign where couplings compete.", "A coupling's neighbours are the number of such pairs that an atom of its first site has, on average.", "The remaining notes are on the crystal's structure and ground state.", "r²SCAN can give a metal moments that are too large, or that the real one lacks, and can choose the wrong order."], "caution": "Some of these results are doubtful; see the notes after them.", "structure": {"cell": {"a": 8.198}, "sites": [["Ba", "8c", 0.25, 0.25, 0.25], ["Mg", "4a", 0, 0, 0], ["Nb", "4b", 0.5, 0.5, 0.5], ["O", "24e", 0.257, 0, 0]], "relaxed_in": "r²SCAN", "starting_structure": "a calculated one from the Alexandria database"}, "values": {"curie_temperature_K": 121, "mean_field_temperature_K": 164, "curie_weiss_temperature_K": 164, "model_keeps_the_order": true, "magnon_bandwidth_meV": 814, "spin_wave_stiffness_meV_Å2": 672, "exchange_stiffness_pJ_per_m": 2.0, "mean_spins_with_what_they_induce_μB": {"O": 0.17}, "chief_couplings": [{"pair": "O–O", "distance_Å": 2.82, "neighbours": 4, "J_meV": 5.25}, {"pair": "O–O", "distance_Å": 2.98, "neighbours": 4, "J_meV": 3.03}, {"pair": "O–O", "distance_Å": 3.98, "neighbours": 1, "J_meV": 3.18}, {"pair": "O–O", "distance_Å": 4.1, "neighbours": 4, "J_meV": 1.64}, {"pair": "O–O", "distance_Å": 5.02, "neighbours": 16, "J_meV": -0.87}, {"pair": "O–O", "distance_Å": 5.8, "neighbours": 8, "J_meV": 1.45}, {"pair": "O–O", "distance_Å": 5.8, "neighbours": 4, "J_meV": 0.27}]}, "ground_state": {"method": "r²SCAN", "program": "dft", "energy_above_hull_meV_per_atom": 81, "magnetic_order": "ferromagnetic"}, "notes_on_the_results": {"notes": ["No d or f shell in it has a moment of over 0.25 μB, so the model takes the atoms with the largest moments for its spins. Such moments needn't act as rigid spins, so its temperatures may be far off.", "An oxide or a halide without a gap is often a false metal, whose couplings can be far from the real crystal's.", "In this calculation it is a metal.", "All of one atom's couplings add up to: O +42.4 meV. The model fades them out between 12 and 24 Å, and each sum is of the faded ones, though the chief couplings are given whole.", "In the model this order is stable against every small turn, so no spiral, canting or other order lies lower.", "Moments this small change their size as they turn, which the model leaves out, so the temperatures may be wrong by a factor of two or more. Couplings that oppose this order cancel 36% of those that favour it. The Monte Carlo's figure is sensitive to errors in that share.", "The magnons are from linear spin-wave theory without anisotropy. The higher magnons would be broadened by the electrons' spin flips. The model holds these small moments at a fixed size, so its magnons may be far off.", "The response is on a k-mesh of 729 points, with a smearing of 0.1 eV.", "A metal's distant couplings converge slowly. In our test on 142 metals of up to 16 atoms, by the force theorem, a k-mesh 1.5 times as fine, with the couplings faded out by 36 Å, changed the mean-field temperature by a median 1%. It changed those stiffnesses and magnon speeds that we would give as values by a median 3%, and one in ten by over 14%, and it reversed the order's stability against small turns in 9 of the metals.", "The remaining notes are on the crystal's structure and ground state.", "The crystal's carriers and moments are those of holes in its anions' p bands. A functional without exact exchange spreads such holes too far, and so can a hybrid on the same symmetric structure. A real crystal would probably trap them, on single anions or in bonds between two, and not be a magnetic metal."]}, "run_times": {"this_property": ["r²SCAN single point (10 atoms, 5×5×5 k-mesh, spin-polarised, light settings): 6 s on 4 vCPUs (Intel Xeon).", "r²SCAN single point with exchange couplings (10 atoms, 9×9×9 k-mesh, spin-polarised): 4.5 min on 4 vCPUs (Intel Xeon).", "UppASD, classical Heisenberg Monte Carlo temperature scan with the model's ground state and spin waves (6 spins and 7,578 couplings per cell, supercells of some thousands of spins): 5.9 min on 4 vCPUs (AMD EPYC).", "Together these used 42 vCPU-minutes."]}}